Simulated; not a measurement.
{"formula": "MoCr3Ga2C2", "space_group": "P3m1", "property": "magnetic ordering temperature, exchange couplings and magnons", "method": {"name": "r²SCAN linear response, with a classical Monte Carlo", "program": "The DFT code and UppASD 6.0.2"}, "notes": ["The spins are turned slightly, with all the electrons free to relax, and the energy is mapped on E = −Σ J e·e over pairs of unit vectors, so a positive J favours parallel spins.", "The Curie–Weiss temperature is much rougher than an ordering temperature, and can have the wrong sign where couplings compete.", "A coupling's neighbours are the number of such pairs that an atom of its first site has, on average.", "An element's sites are numbered as they come in the structure.", "The remaining notes are on the crystal's structure and ground state.", "r²SCAN puts the magnetic metals Cr, Fe and Co too low in energy beside many of their compounds, so one that has been made can seem unstable, most of all where that element is among its competing phases.", "r²SCAN can give a metal moments that are too large, or that the real one lacks, and can choose the wrong order."], "caution": "Some of these results are doubtful; see the notes after them.", "structure": {"cell": {"a": 2.986, "c": 12.729}, "sites": [["Mo", "1a", 0, 0, 0], ["Cr", "1a", 0, 0, 0.3355], ["Cr", "1b", "1/3", "2/3", 0.4971], ["Cr", "1b", "1/3", "2/3", 0.8227], ["Ga", "1a", 0, 0, 0.6606], ["Ga", "1b", "1/3", "2/3", 0.1684], ["C", "1c", "2/3", "1/3", 0.4165], ["C", "1c", "2/3", "1/3", 0.9022]], "relaxed_in": "r²SCAN", "starting_structure": "a calculated one from the Open Quantum Materials Database"}, "values": {"curie_temperature_K": 427, "mean_field_temperature_K": 927, "curie_weiss_temperature_K": -28, "model_keeps_the_order": true, "magnon_bandwidth_meV": 469, "spin_wave_stiffness_meV_Å2": 440, "exchange_stiffness_pJ_per_m": 3.0, "mean_spins_with_what_they_induce_μB": {"Cr1": 2.41, "Cr2": 1.98, "Cr3": 2.12}, "chief_couplings": [{"pair": "Cr1–Cr2", "distance_Å": 2.68, "neighbours": 3, "spins": "opposed", "J_meV": -31.0}, {"pair": "Cr1–Cr2", "distance_Å": 4.01, "neighbours": 3, "spins": "opposed", "J_meV": -30.1}, {"pair": "Cr1–Cr1", "distance_Å": 2.99, "neighbours": 6, "spins": "parallel", "J_meV": 17.5}, {"pair": "Cr1–Cr1", "distance_Å": 5.97, "neighbours": 6, "spins": "parallel", "J_meV": -18.4}, {"pair": "Cr2–Cr2", "distance_Å": 2.99, "neighbours": 6, "spins": "parallel", "J_meV": 13.5}, {"pair": "Cr3–Cr3", "distance_Å": 2.99, "neighbours": 6, "spins": "parallel", "J_meV": 24.0}, {"pair": "Cr2–Cr3", "distance_Å": 4.14, "neighbours": 1, "spins": "parallel", "J_meV": 120.0}, {"pair": "Cr1–Cr3", "distance_Å": 7.38, "neighbours": 3, "spins": "opposed", "J_meV": -4.1}]}, "ground_state": {"method": "r²SCAN", "program": "dft", "energy_above_hull_meV_per_atom": 1, "magnetic_order": "ferrimagnetic", "kind_of_order_is_decided_in_this_method": false}, "notes_on_the_results": {"notes": ["In this calculation it is a metal. The moment on Mo (0.11 μB) counts as induced, and not as a spin. Induced moments are by Hirshfeld's partitioning.", "All of one atom's couplings add up to: Cr1 +233, Cr2 +270, Cr3 +203 meV. In such a sum each counts as positive where it favours this order. The model fades them out between 12 and 24 Å, and each sum is of the faded ones, though the chief couplings are given whole. Couplings that aren't listed change these sums markedly. In the model, parallel spins lie 118 meV per spin above this order, with the structure held.", "In the model this order is stable against every small turn, so no spiral, canting or other order lies lower.", "Couplings that oppose this order cancel 44% of those that favour it. The Monte Carlo's figure is sensitive to errors in that share. In a ferrimagnet the Curie–Weiss temperature describes only the susceptibility far above the transition, and says little about the transition itself.", "The magnons are from linear spin-wave theory without anisotropy. Their stiffness is the geometric mean of three principal values that run from 400 to 550 meV Å². The higher magnons would be broadened by the electrons' spin flips.", "The response is on a k-mesh of 972 points, with a smearing of 0.1 eV.", "A metal's distant couplings converge slowly. In our test on 142 metals of up to 16 atoms, by the force theorem, a k-mesh 1.5 times as fine, with the couplings faded out by 36 Å, changed the mean-field temperature by a median 1%. It changed those stiffnesses and magnon speeds that we would give as values by a median 3%, and one in ten by over 14%, and it reversed the order's stability against small turns in 9 of the metals.", "The remaining notes are on the crystal's structure and ground state.", "The magnetic order is undecided, since the lowest states are too close to rank with confidence."]}, "run_times": {"this_property": ["r²SCAN single point (8 atoms, 225 k-points, spin-polarised, light settings): 5 s on 4 vCPUs (AMD EPYC).", "r²SCAN single point with exchange couplings (8 atoms, 972 k-points, spin-polarised): 14 min on 8 vCPUs (Intel Xeon).", "UppASD, classical Heisenberg Monte Carlo temperature scan with the model's ground state and spin waves (3 spins and 2,623 couplings per cell, supercells of some thousands of spins): 9.2 min on 4 vCPUs (AMD EPYC).", "Together these used 2.5 vCPU-hours."]}}